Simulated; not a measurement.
{"formula": "BaYPt2P2", "space_group": "P-3m1", "property": "electric field gradients and quadrupole couplings", "method": {"name": "r²SCAN", "program": "dft", "known_error": "In our tests on 74 crystals, 83 quadrupole couplings of various elements lay typically 10% from the measured ones, and within 25% four times in five, though small ones can be far off."}, "notes": ["The gradients are for atoms at rest. Vzz is the tensor's principal value of largest size. A coupling is the size of eQVzz/h, for the isotope's tabulated quadrupole moment Q (Stone, IAEA, INDC(NDS)-0833, 2021).", "Spin–orbit coupling is left out, which can move the gradients at and beside Pt. In our tests it moved some heavy elements' by next to nothing, and Bi's in Bi₂Se₃ by over half."], "caution": "Some of these results are doubtful; see the notes after them.", "structure": {"cell": {"a": 4.148, "c": 8.675}, "sites": [["Ba", "1a", 0, 0, 0], ["Y", "1b", 0, 0, 0.5], ["Pt", "2d", "1/3", "2/3", 0.2824], ["P", "2d", "1/3", "2/3", 0.723]], "relaxed_in": "r²SCAN", "starting_structure": "a guess, made by putting other elements into a structure that a learned potential had relaxed, and scaling its cell"}, "values": {"sites": {"Ba": {"Vzz_1e21_V_per_m2": -11.6, "asymmetry": 0.0, "Vzz_axis": "along c", "isotope": "137Ba", "quadrupole_coupling_size_MHz": 66.5, "highest_NQR_line_MHz": 33.2}, "Y": {"Vzz_1e21_V_per_m2": -0.87, "asymmetry": 0.0}, "Pt": {"Vzz_1e21_V_per_m2": null}, "P": {"Vzz_1e21_V_per_m2": -5.03, "asymmetry": 0.0}}}, "ground_state": {"method": "r²SCAN", "program": "dft", "energy_above_hull_meV_per_atom": 16, "magnetic_order": "none"}, "notes_on_the_results": {"notes": ["In 10²¹ V/m², Vzz comes out as +35.4 (asymmetry 0.00) at Pt. That isn't given as a value, since it's what is left of large parts that cancel, on which our codes have disagreed.", "At Y and P, a coarser mesh of k-points may change the gradient by up to a quarter, or by 0.04 × 10²¹ V/m² where it is small."]}, "run_times": {"this_property": ["r²SCAN single point with electric field gradients (6 atoms, 4,000 k-points): 12 s on 16 vCPUs (AMD EPYC).", "r²SCAN single point with electric field gradients (6 atoms, 1,800 k-points): 19 s on 4 vCPUs (AMD EPYC).", "Together these used 4.5 vCPU-minutes."]}}